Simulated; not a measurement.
{"formula": "Mg3(PO4)2·8H2O", "space_group": "C2/c", "property": "relaxed structure and formation energy", "method": {"name": "r²SCAN+rVV10", "program": "dft", "known_error": "On layered crystals in our tests, it missed measured formation enthalpies by 0.08 eV per atom and volumes by 1.9% on average. Its competing phases and elements may have used any of our builds. Put on one zero, their energies agreed within 0.13 meV per atom in nine of ten, but about one magnetic run in fifty ended in another state."}, "notes": ["A learned potential took the relaxation's first steps, and DFT finished it. No distortion of lower symmetry was looked for, except any that an order of spins or orbitals brings, so the crystal may be unstable against one.", "The hull is built from a list of measured and predicted phases of these elements, in the same method. Most of those were relaxed by a learned potential and then loosely by DFT, which in a few left the potential's cell as it was.", "The formation energy leaves out zero-point energy, which matters with so much hydrogen.", "A label such as Mg1 counts that element's sites, in the structure's order.", "The formation energy is relative to hcp Mg, H₂ molecules, black P (measured enthalpies usually start from red P or else from white P, which lies higher) and O₂ molecules.", "The gap in r²SCAN+rVV10 is typically 20 to 30% too narrow, by our tests."], "structure": {"cell": {"a": 4.634, "b": 27.242, "c": 9.873, "beta": 102.24}, "sites": [["Mg", "4e", 0, 0.0765, 0.25], ["Mg", "4e", 0, 0.1851, 0.25], ["Mg", "4e", 0, 0.3712, 0.25], ["H", "8f", 0.0089, 0.0894, 0.623], ["H", "8f", 0.0127, 0.1693, 0.6248], ["H", "8f", 0.1332, 0.4621, 0.8768], ["H", "8f", 0.1434, 0.2734, 0.8784], ["H", "8f", 0.1911, 0.0105, 0.649], ["H", "8f", 0.2318, 0.308, 0.4374], ["H", "8f", 0.2423, 0.2676, 0.2116], ["H", "8f", 0.2384, 0.4247, 0.4529], ["P", "8f", 0.0725, 0.3682, 0.9356], ["O", "8f", 0.1141, 0.3212, 0.5944], ["O", "8f", 0.1172, 0.4153, 0.5951], ["O", "8f", 0.1806, 0.2398, 0.1498], ["O", "8f", 0.1837, 0.0253, 0.1452], ["O", "8f", 0.1801, 0.1313, 0.1461], ["O", "8f", 0.2104, 0.0754, 0.6409], ["O", "8f", 0.2107, 0.1847, 0.6515], ["O", "8f", 0.2185, 0.3691, 0.0932]], "relaxed_in": "r²SCAN+rVV10", "before_relaxation": {"source": "a calculated one from the Materials Project", "space_group": "C2/c", "cell": {"a": 4.682, "b": 27.85, "c": 10.008, "beta": 101.42}, "sites": [["Mg", "4e", 0, 0.0761, 0.25], ["Mg", "4e", 0, 0.183, 0.25], ["Mg", "4e", 0, 0.3727, 0.25], ["H", "8f", 0.0062, 0.0891, 0.6257], ["H", "8f", 0.0156, 0.1692, 0.6293], ["H", "8f", 0.1358, 0.4625, 0.8768], ["H", "8f", 0.1397, 0.2753, 0.8754], ["H", "8f", 0.1856, 0.0104, 0.6505], ["H", "8f", 0.2276, 0.3103, 0.4362], ["H", "8f", 0.2294, 0.2662, 0.2074], ["H", "8f", 0.2379, 0.425, 0.4501], ["P", "8f", 0.0729, 0.3693, 0.9373], ["O", "8f", 0.1129, 0.3227, 0.5905], ["O", "8f", 0.1162, 0.4158, 0.5906], ["O", "8f", 0.1807, 0.2371, 0.1518], ["O", "8f", 0.1825, 0.0252, 0.1475], ["O", "8f", 0.1847, 0.1301, 0.1483], ["O", "8f", 0.206, 0.0744, 0.6431], ["O", "8f", 0.2151, 0.1837, 0.6538], ["O", "8f", 0.2222, 0.37, 0.0925]]}}, "values": {"formation_energy_eV_per_atom": -1.73, "energy_above_hull_meV_per_atom": 0, "cohesive_energy_eV_per_atom": 4.31, "band_gap_eV": 5.68, "gap_is_direct": true, "least_direct_gap_eV": 5.68, "density_g_per_cm3": 2.22, "volume_Å3_per_atom": 8.23, "magnetic_order": "none", "dimensions_of_bonding": 2, "is_polar": false, "nearest_neighbours_Å": {"H–O": 0.98, "P–O": 1.54, "Mg–O": 2.02}, "neighbours": {"Mg1, Mg2 and Mg3": "6 O at 2.02 to 2.12 Å [MgO₆ octahedron, angles 85 to 95°]", "H1, H2 and H8": "1 O at 0.99 to 1.00 Å, facing 1 O at 1.64 to 1.73 Å (O–H···O 162 to 169°)", "H3, H4, H5, H6 and H7": "1 O at 0.98 to 0.99 Å, facing 1 O at 1.77 to 1.85 Å (O–H···O 155 to 175°)", "P": "4 O (2 at 1.54, 1 at 1.55 and 1 at 1.56 Å)", "O1, O2 and O8": "1 P at 1.54 to 1.56 Å and 1 Mg at 2.02 to 2.10 Å", "O3, O4, O6 and O7": "2 H at 0.98 to 1.00 Å (104 to 109° apart) and 1 Mg at 2.03 to 2.12 Å", "O5": "1 P at 1.54 Å and 2 Mg at 2.06 and 2.08 Å"}, "shortest_distances_of_other_pairs_Å": {"Mg–Mg": 2.96}, "lowest_mixture_of_other_formulas": [{"formula": "Mg3(PO4)2·4H2O", "space_group": "P2_1/c", "share_of_atoms": 0.525, "formation_energy_eV_per_atom": -2.04, "structure_is_by_analogy": true}, {"formula": "Mg3(PO4)2·22H2O", "space_group": "P-1", "share_of_atoms": 0.474, "formation_energy_eV_per_atom": -1.377, "structure_is_from": "the Materials Project"}], "energy_above_that_mixture_meV_per_atom": -5}, "measured": ["Measured: density 2.195 g/cm³ (bobierrite, synthetic).", "Measured: density 2.19 g/cm³ (bobierrite).", "Measured: density 2.2 g/cm³ (bobierrite)."], "notes_on_the_results": {"notes": ["Through their 6 O, Mg1 and Mg2 each share an edge with 1 Mg, and corners with 4 P. Through its 6 O, Mg3 shares corners with 2 P. Through its 4 O, P shares corners with 5 Mg.", "The strongest bonds, judged by their lengths, form layers, and the shortest contact between those is H–O at 1.77 Å. Between atoms other than H it is O–O at 2.75 Å.", "Another structure of this formula, one from the Materials Project in space group C2/m, lies 2 meV per atom below the crystal, which counts as a tie, and its volume is about 5% smaller.", "The relaxed crystal is itself among the listed phases, one from the Materials Project, and the Materials Project or the COD lists a sample in its space group.", "No moments survive from a start with parallel spins.", "The band gap is direct, at Γ."]}, "run_times": {"relaxation_and_ground_state": ["The learned potential PET-MAD, first guess at the structure, which DFT may not use (74 atoms): 34 s on 4 vCPUs (AMD EPYC).", "r²SCAN+rVV10 single point (74 atoms, 24 k-points, spin-polarised): 20 s on 16 vCPUs (AMD EPYC).", "r²SCAN+rVV10 relaxation, 2 runs (74 atoms): 28 s (24 k-points, 8 steps) and 30 s (80 k-points, 2 steps) on 16 vCPUs (AMD EPYC).", "r²SCAN+rVV10 single point with band energies, 2 runs (74 atoms, 24 k-points): 11 s (bands at 6 k-points) and 32 s (bands at 63 k-points) on 16 vCPUs (AMD EPYC).", "Together these used 35 vCPU-minutes."]}}